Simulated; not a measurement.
{"property": "adsorption energy beyond DFT", "adsorbate": "H", "adsorbate_name": "hydrogen atom", "adsorbate_formula": "H", "surface": "TiN(111), with a full layer of O in the places of the next N", "series": ["Adsorption of single atoms on TiN(111), with a full layer of O in the places of the next N, changing the element", "Adsorption of H on TiN(111), changing how the surface is ended"], "definition": "The energy of the slab with one adsorbate, less those of the relaxed clean slab and the free adsorbate, so that a negative one means binding. It has no zero-point, thermal or spin–orbit term.", "slab": "The slab was cut from the bulk crystal, with 7 atomic layers, of which 4 are Ti. The lowest 3 are held at the bulk's places. A held layer of O covers its back. Its cell has 48 Ti, 36 N and 24 O, and one adsorbate on one side, which is 1.08 per nm².", "structures": "A value beyond DFT is from single points on r²SCAN+rVV10's lattice and structures, and not at its own minimum. The structure with the adsorbate is the lowest found in which it stays whole, from poses that learned potentials proposed. It is bonded to 1 O of the surface.", "methods": {"RPA": "Exact exchange and the RPA's correlation on PBEsol's orbitals, with PAW, cutoffs of 570 eV for the orbitals and 200 eV for the response, and the DFT code's own corrections for that cutoff and for the mesh. It takes the whole slab, without spin, in a cell 24 Å high, with a shifted 2×2 mesh, and the free adsorbate in a box, spin-polarised, with 1 unpaired electron. The slab has Fermi–Dirac smearing of 0.1 eV.", "the functionals": "Plane-wave PAW DFT, with a dipole correction and Gaussian smearing of 0.2 eV, extrapolated to none. r²SCAN+rVV10 relaxed the slabs at a cutoff of 570 eV with a shifted 2×2 mesh, and their energies are single points with a shifted 3×3 mesh. rev-vdW-DF2, vdW-DF2 and RPBE each relaxed the lowest structure and its references again, with no search of its own (so a looser form may be lower in it) and with the slab scaled to its own lattice, at 510 eV (570 for vdW-DF2). The free adsorbate is in a box, at Γ with 0.01 eV of smearing. The DFT code's cutoffs are the middle of a smooth edge, and its single points have its search for lower electronic states. The slab's runs have no spin, and that with the adsorbate was tested for a magnetic state."}, "known_errors": {"beyond DFT": "This sort of face and adsorbate is unchecked against measurements. In tests of convergence alone, a finer mesh or a higher response cutoff moved the RPA by 0.01 eV (1%) on average.", "the functionals": "This sort of face wasn't checked against measurements. On others r²SCAN+rVV10 mostly bound small adsorbates too strongly, with mean errors of 23% for atoms, radicals and CO on bare metals, 31% for other molecules there and 41% on bare conducting compounds. Against the RPA on its own structures, on Cu, Ru, Mo and TiN, r²SCAN+rVV10 bound molecules more strongly by 0.42 eV on average (44%, in 38 cases), and atoms and radicals by 0.45 eV (12%, in 17). rev-vdW-DF2 did so by 21% and 13%. In 70 random cases, two searches that were at least as thorough as this one differed by over 0.05 eV in five (by up to 1.2 eV, or about 50%), and in a sixth only one of them found a minimum with the molecule whole. So a lower structure is missed in a few per cent or more. In 25 cases, 1.3 to 2 times the area moved the energy by 0.02 eV on average (1%), and 0.19 at most. On ten metallic faces two more held layers moved CO's and O's energies by 0.06 eV on average (2%), and by 0.13 at most."}, "notes": ["The full, ordered layer is an idealised ending."], "adsorption_energy_eV": {"RPA": -2.53, "r²SCAN+rVV10": -2.37, "rev-vdW-DF2": -2.49, "vdW-DF2": -2.29, "RPBE": -2.24}, "agreement": "All the methods agree on the sign.", "structure": {"about": "In Å, from the slab's nearest atom, with z along the outward normal.", "cell_ang": [[10.347, 0.0, 0.0], [-5.174, 8.961, 0.0], [0.0, 0.0, 26.0]], "adsorbate": ["H 0.00 0.00 0.96"], "nearest_atoms_of_the_slab": ["O 0.00 0.00 0.00", "Ti 0.89 -1.55 -1.14", "Ti -1.79 0.00 -1.15", "Ti 0.90 1.56 -1.14", "O 2.59 -1.49 -0.13", "O 2.58 1.49 -0.13", "O -0.01 2.98 -0.13", "O -0.01 -2.99 -0.13", "O -2.59 1.50 -0.13", "O -2.59 -1.50 -0.13", "N -0.86 -1.49 -2.31", "N 1.72 0.00 -2.31", "N -0.86 1.49 -2.31"]}, "run_times": ["the RPA on PBEsol's orbitals, in the DFT code, 2 runs (108 to 109 atoms): 159 to 163 s each on one H200.", "the RPA on PBEsol's orbitals, for the free adsorbate, in the DFT code (1 atoms): 11 s on one H100."]}